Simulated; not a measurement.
{"formula": "FePt", "space_group": "P4/mmm", "property": "band gap", "method": {"name": "HSE06, without phonons or spin–orbit coupling", "program": "dft", "known_error": "In our tests HSE06 closed several narrow gaps, of up to 0.3 eV, and an optical one of 0.75 eV. A zero can also be false where the real crystal has a lower symmetry."}, "notes": ["The remaining notes are on the crystal's structure and ground state.", "r²SCAN can give a metal moments that are too large, or that the real one lacks, and can choose the wrong order."], "structure": {"cell": {"a": 2.732, "c": 3.726}, "sites": [["Fe", "1a", 0, 0, 0], ["Pt", "1d", 0.5, 0.5, 0.5]], "relaxed_in": "r²SCAN", "starting_structure": "a measured one from the Crystallography Open Database"}, "values": {"band_gap_eV": 0.0}, "ground_state": {"method": "r²SCAN", "program": "dft", "energy_above_hull_meV_per_atom": 0, "band_gap_eV": 0.0, "band_gap_with_spin_orbit_eV": 0.0, "magnetic_order": "ferromagnetic"}, "notes_on_the_results": {"notes": ["Neither spin has a gap at the Fermi level in HSE06."]}, "run_times": {"this_property": ["HSE06 single point with band energies (2 atoms, 500 k-points, bands at 5 k-points, spin-polarised): 26 s on 16 vCPUs (AMD EPYC).", "HSE06 single point (2 atoms, 500 k-points, spin-polarised): 9 s on 16 vCPUs (AMD EPYC).", "Together these used 9.3 vCPU-minutes."]}}